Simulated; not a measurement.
{"formula": "Be4B", "space_group": "P4/nmm", "property": "the elastic constants, and the bulk, shear and Young's moduli", "method": {"name": "small strains, starting from the crystal as relaxed in r²SCAN", "program": "VASP 6.6.1", "run_in": "r²SCAN", "as_run": ["VASP strained the relaxed crystal, in r²SCAN."], "in_general": "The cell is strained slightly along each independent direction, its atoms are relaxed, and the elastic constants are read from the stresses, in the ground state's own method and magnetic order. The moduli are Hill's means for a dense polycrystal at 0 K. They say how a perfect crystal gives at first, and nothing of when it yields or breaks. Our DFT code, VASP or ABINIT gives the forces and stresses, and our own scripts fit the constants to them. Outside our DFT code they also relax the atoms, and they correct VASP's stress for its cutoff."}, "notes": ["VASP strained the relaxed crystal, in r²SCAN."], "structure": {"origin_choice": 2, "cell": {"a": 3.348, "c": 7.016}, "sites": [["Be", "2a", 0.75, 0.25, 0], ["Be", "2c", 0.25, 0.25, 0.4808], ["Be", "4f", 0.75, 0.25, 0.3048], ["B", "2c", 0.25, 0.25, 0.169]], "relaxed_in": "r²SCAN", "starting_structure": "a measured one from the Crystallography Open Database"}, "values": {"bulk_modulus_in_GPa": 140, "shear_modulus_in_GPa": 159, "Young's_modulus_in_GPa": 346}, "notes_on_the_results": {"notes": ["Elastic constants in GPa (atoms relaxed under strains of about 2%, x along a and y in the plane of a and b): C₁₁ = 383, C₁₂ = −16.2, C₁₃ = 51.0, C₃₃ = 322, C₄₄ = 181, C₆₆ = 115.", "A polycrystal, by Hill's mean: bulk modulus 140 GPa, shear modulus 159 GPa, Young's modulus 346 GPa, Poisson's ratio 0.09."]}, "run_times": {"this_calculation": ["The learned potential PET-OMat, finite-difference Hessian to precondition DFT's relaxation, 4 runs (10 atoms): 14 to 15 s each on 4 vCPUs (AMD EPYC), summing to 58 s.", "VASP, r²SCAN relaxation in a fixed cell for the elastic constants, 4 runs (10 atoms, 2,312 k-points, 3 steps): 2.7 to 5.1 min each on 16 vCPUs, summing to 14 min.", "Together these used 3.9 vCPU-hours."]}}